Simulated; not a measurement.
{"formula": "YFeO4", "space_group": "I4_1/amd", "property": "band gap and magnetic moments under pressure", "method": {"name": "r²SCAN+U (U = 2.5 eV on Fe), from cells of slightly less and more volume with the shape and atoms relaxed, at 0 K", "program": "dft", "known_error": "In our tests of r²SCAN on nine mostly stiff crystals without moments, the gap's dE/d ln V was on average 1.0 eV from the measured one and its dE/dP 7 meV per GPa, though a soft crystal's error per GPa can be many times that, and those tests say nothing of a magnet's slopes."}, "notes": ["The remaining notes are on the crystal's structure and ground state.", "In our tests on oxides, the gap in r²SCAN with a U missed measured ones by 0.5 eV on average, and was about as often too wide as too narrow.", "r²SCAN+U can choose the wrong magnetic order, or give one to a crystal that really has none."], "caution": "Some of these results are doubtful; see the notes after them.", "structure": {"origin_choice": 2, "cell": {"a": 7.062, "c": 6.351}, "sites": [["Y", "4a", 0, 0.75, 0.125], ["Fe", "4b", 0, 0.25, 0.375], ["O", "16h", 0, 0.0743, 0.1894]], "relaxed_in": "r²SCAN+U (U = 2.5 eV on Fe)", "starting_structure": "a calculated one from the Alexandria database"}, "values": {"gap_slope_with_pressure_meV_per_GPa": 5.7, "gap_slope_with_log_volume_eV": -0.68, "least_direct_gap_slope_with_log_volume_eV": -1.19, "log_moment_slope_with_log_volume": 0.3, "hydrostatic_bulk_modulus_GPa": 120}, "ground_state": {"method": "r²SCAN+U", "program": "dft", "energy_above_hull_meV_per_atom": 204, "band_gap_eV": 0.31, "magnetic_order": "ferromagnetic"}, "notes_on_the_results": {"notes": ["With 1% less and more volume (steps of 0.01 in ln V), and the shape and atoms relaxed, in the same magnetic order, the pressure changes by +1.24 and −1.16 GPa, which is a bulk modulus of 120 GPa. Each 1% of volume changes a by 0.45% and c by 0.10%.", "The r²SCAN+U gap changes by +7 meV when squeezed and by −6 meV when stretched, so dE/d ln V is −0.68 eV and dE/dP is 5.7 meV per GPa.", "The least direct gap changes by +13 meV when squeezed and by −11 meV when stretched, so its dE/d ln V is −1.19 eV and its dE/dP is 9.9 meV per GPa.", "The integral of the spin density's size, which is 0.56 μB per atom, changes by −0.30% when squeezed and by +0.30% when stretched, so d ln m/d ln V is 0.30. The net moment doesn't change.", "A slope of under 1 eV in the volume is within the method's error, so even its sign is unsure.", "The remaining notes are on the crystal's structure and ground state.", "The gap depends on the magnetic order: on the k-points of the final runs in r²SCAN+U, an order with opposed spins at +5.9 meV per Fe has a gap about 0.5 eV wider than the given order's."]}, "run_times": {"this_property": ["r²SCAN+U relaxation in a fixed cell, 5 runs (12 atoms, 256 k-points, spin-polarised): from 6 s (1 step) to 23 s (3 steps) on 16 vCPUs, summing to 69 s.", "r²SCAN+U single point with band energies, 3 runs (12 atoms, 256 k-points, spin-polarised): from 10 s to 13 s (both of those: bands at 42 k-points) on 16 vCPUs (Intel Xeon), summing to 36 s.", "Together these used 28 vCPU-minutes."]}}